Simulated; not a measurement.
{"formula": "LaMn3Sc4O12", "space_group": "Im-3", "property": "magnetic ordering temperature, exchange couplings and magnons", "method": {"name": "r²SCAN+U (U = 1.7 eV on Mn) fit to collinear orders' energies, with a classical Monte Carlo", "program": "The DFT code and UppASD 6.0.2", "known_error": "On oxides and fluorides with a U it was mostly too low, and came within a quarter of the measured ordering temperature for 7 of 9 in our first test but only 1 of 11 in a second, where it gave 0.1 to 2 times the measured one, and it was far too high for a ferromagnetic iodide."}, "notes": ["The couplings are from the energies of collinear orders, with the relaxed crystal held. 12 runs were made, in cells of up to 40 atoms. The k-meshes have 27 to 64 points.", "The magnons are from linear spin-wave theory without anisotropy.", "The Curie–Weiss temperature is much rougher than an ordering temperature, and can have the wrong sign where couplings compete.", "A coupling's neighbours are the number of such pairs that an atom of its first site has, on average.", "With the same couplings, quantum spins S would have mean-field and Curie–Weiss temperatures (S + 1)/S times as large as these classical ones.", "With a U the couplings and magnons may still be too strong. Classical spins order too low, which can hide that in the temperature.", "The remaining notes are on the crystal's structure and ground state.", "In our tests on oxides, the gap in r²SCAN with a U missed measured ones by 0.5 eV on average, and was about as often too wide as too narrow.", "r²SCAN+U can choose the wrong magnetic order, or give one to a crystal that really has none."], "structure": {"cell": {"a": 7.711}, "sites": [["La", "2a", 0, 0, 0], ["Mn", "6b", 0, 0.5, 0.5], ["Sc", "8c", 0.25, 0.25, 0.25], ["O", "24g", 0, 0.1655, 0.3131]], "relaxed_in": "r²SCAN+U (U = 1.7 eV on Mn)", "starting_structure": "a calculated one from the Alexandria database"}, "values": {"neel_temperature_K": 35, "mean_field_temperature_K": 52, "curie_weiss_temperature_K": -47, "model_keeps_the_order": true, "magnon_bandwidth_meV": 7.1, "fastest_magnon_speed_km_per_s": 2.3, "mean_spins_with_what_they_induce_μB": {"Mn": 4.0}, "chief_couplings": [{"pair": "Mn–Mn", "distance_Å": 3.86, "neighbours": 4, "spins": "opposed", "J_meV": -2.98}, {"pair": "Mn–Mn", "distance_Å": 5.45, "neighbours": 8, "spins": "parallel", "J_meV": 0.16}, {"pair": "Mn–Mn", "distance_Å": 6.68, "neighbours": 8, "spins": "opposed", "J_meV": -0.1}, {"pair": "Mn–Mn", "distance_Å": 7.71, "neighbours": 2, "spins": "parallel", "J_meV": -0.17}, {"pair": "Mn–Mn", "distance_Å": 7.71, "neighbours": 2, "spins": "parallel", "J_meV": -0.15}]}, "ground_state": {"method": "r²SCAN+U", "program": "dft", "energy_above_hull_meV_per_atom": 52, "magnetic_order": "antiferromagnetic"}, "notes_on_the_results": {"notes": ["They are fitted to E = −Σ J e·e over pairs of unit vectors, so a positive J favours parallel spins. There are 6 couplings, out to 7.7 Å, which take in those of longer bonds. Of the couplings, 1 is too small to tell from none, and taken as none. The fit misses the energies by 0.01 meV per spin, where those energies span 13 meV per spin.", "All of one atom's couplings add up to: Mn +13.3 meV. In such a sum each counts as positive where it favours this order. In the model, parallel spins lie 13 meV per spin above this order, with the structure held.", "In the model this order is stable against every small turn, so no spiral, canting or other order lies lower."]}, "run_times": {"this_property": ["r²SCAN+U single point, 4 runs (spin-polarised): from 14 s (20 atoms, 4×4×4 k-mesh) to 24 s (40 atoms, 3×3×3 k-mesh) on 4 vCPUs (AMD EPYC), summing to 82 s.", "r²SCAN+U single point, 8 runs (40 atoms, spin-polarised): from 15 s (3×3×3 k-mesh) to 29 s (30 k-points) on 16 vCPUs (AMD EPYC), summing to 3.0 min.", "UppASD, classical Heisenberg Monte Carlo temperature scan with the model's ground state and spin waves (6 spins and 72 couplings per cell, supercells of some thousands of spins): 20 s on 16 vCPUs (AMD EPYC).", "Together these used 59 vCPU-minutes."]}}